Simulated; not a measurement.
{"formula": "LaGdZn2As2O2", "space_group": "P4mm", "property": "band gap", "method": {"name": "HSE06, without phonons or spin–orbit coupling", "program": "dft", "known_error": "In our tests on 150 semiconductors to which it gave 1 to 4 eV, HSE06 missed the measured gap by 0.3 eV on average, and was up to about 1 eV too narrow in ionic ones."}, "notes": ["Whether the gap is direct is judged in the zone of the magnetic cell, which is twice as large as the crystal's primitive cell and folds its bands.", "HSE06 with spin–orbit coupling isn't set up here for magnets.", "The remaining notes are on the crystal's structure and ground state.", "r²SCAN can choose the wrong magnetic order, or give one to a crystal that really has none."], "structure": {"cell": {"a": 4.029, "c": 9.021}, "sites": [["La", "1a", 0, 0, 0], ["Gd", "1b", 0.5, 0.5, 0.2599], ["Zn", "2c", 0.5, 0, 0.6297], ["As", "1a", 0, 0, 0.457], ["As", "1b", 0.5, 0.5, 0.8033], ["O", "2c", 0.5, 0, 0.1397]], "relaxed_in": "r²SCAN", "starting_structure": "a calculated one from the Open Quantum Materials Database"}, "values": {"band_gap_eV": 1.53, "gap_type": "direct", "least_direct_gap_eV": 1.53, "band_gap_with_spin_orbit_eV": null}, "ground_state": {"method": "r²SCAN", "program": "dft", "energy_above_hull_meV_per_atom": 6, "band_gap_eV": 1.09, "magnetic_order": "antiferromagnetic"}, "run_times": {"this_property": ["HSE06 single point, 2 runs (16 atoms, 32 k-points, spin-polarised): 25 to 47 s each on 16 vCPUs.", "PBEsol+U single point (16 atoms, 8 k-points, spin-polarised): 10 s on 4 vCPUs (AMD EPYC).", "Together these used 20 vCPU-minutes."]}}